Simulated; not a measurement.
{"formula": "Ca2Ir2Sn", "space_group": "C2/c", "property": "Mössbauer parameters", "of": {"nucleus": "119Sn"}, "method": {"name": "r²SCAN", "program": "dft", "known_error": "In our tests its isomer shifts missed 27 measured ones by 0.12 mm/s on average, and its splittings were typically a quarter off, and too large for tin(II)."}, "notes": ["The parameters are for atoms at rest. Velocities are for the γ ray of 23.87 keV. The splitting has the sign of eQVzz, for the excited level's tabulated quadrupole moment Q of −132 mb (Stone, IAEA, INDC(NDS)-0833, 2021).", "The isomer shift is against CaSnO₃ or SnO₂, from the density at the nucleus by a straight line that is fitted to the measured shifts of 27 sites. How well it ranks similar crystals hasn't been tested.", "Spin–orbit coupling is left out, which can move the gradients at and beside Ir and Sn. In our tests it moved some heavy elements' by next to nothing, and Bi's in Bi₂Se₃ by over half."], "values": {"sites": {"Sn": {"isomer_shift_mm_per_s": 1.68, "quadrupole_splitting_mm_per_s": 1.47, "Vzz_1e21_V_per_m2": -17.6, "asymmetry": 0.24, "Vzz_axis": "at 18° to its shortest bond (to Ir)"}}}, "structure": {"cell": {"a": 10.092, "b": 5.762, "c": 7.932, "beta": 103.63}, "sites": [["Ca", "8f", 0.1461, 0.1428, 0.1446], ["Ir", "8f", 0.1429, 0.3445, 0.5101], ["Sn", "4e", 0, 0.6087, 0.25]], "relaxed_in": "r²SCAN", "starting_structure": "a calculated one from the Open Quantum Materials Database"}, "ground_state": {"method": "r²SCAN", "program": "dft", "energy_above_hull_meV_per_atom": 0, "magnetic_order": "none"}, "notes_on_the_results": {"notes": ["By Löwdin's projections, Sn's valence shell holds 1.41 s and 2.97 p electrons, of which the p orbital along the axis of Vzz holds 1.07 electrons, and the two across it 0.95 each on average. These counts move charge from anions to cations, so they compare only between sites with like neighbours, and to about 0.03 electron. In our tests an imbalance of under 0.2 electron followed the gradient poorly. In a few test crystals an s electron was worth about +3.6 mm/s of shift, and a p electron −0.4."]}, "run_times": {"this_property": ["r²SCAN single point with electric field gradients, 2 runs (10 atoms): 18 s (810 k-points) and 33 s (1,764 k-points) on 16 vCPUs (AMD EPYC).", "r²SCAN single point (10 atoms, 400 k-points): 16 s on 16 vCPUs (AMD EPYC).", "Together these used 18 vCPU-minutes."]}}